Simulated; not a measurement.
{"formula": "ScPd3Sn2", "space_group": "Cmmm", "property": "electric field gradients and quadrupole couplings", "method": {"name": "r²SCAN", "program": "our DFT code", "known_error": "In our tests on 74 crystals, 83 quadrupole couplings of various elements lay typically 10% from the measured ones, and within 25% four times in five, though small ones can be far off."}, "notes": ["The gradients are for atoms at rest. Vzz is the tensor's principal value of largest size. A coupling is the size of eQVzz/h, for the isotope's tabulated quadrupole moment Q (Stone, IAEA, INDC(NDS)-0833, 2021). A site's number counts its element's sites in the structure's order.", "Spin–orbit coupling is left out, which can move the gradients at and beside Sn. In our tests it moved some heavy elements' by next to nothing, and Bi's in Bi₂Se₃ by over half."], "caution": "Some of these results are doubtful; see the notes after them.", "values": {"sites": {"Sc": {"Vzz_1e21_V_per_m2": 0.98, "asymmetry": 0.33, "Vzz_axis": "along c", "isotope": "45Sc", "quadrupole_coupling_size_MHz": 5.23, "highest_NQR_line_MHz": 1.11}, "Pd1": {"Vzz_1e21_V_per_m2": -2.29, "asymmetry": 0.87, "isotope": "105Pd", "quadrupole_coupling_size_MHz": 36.5, "highest_NQR_line_MHz": 9.87}, "Pd2": {"Vzz_1e21_V_per_m2": -4.08, "asymmetry": 0.56, "isotope": "105Pd", "quadrupole_coupling_size_MHz": 65.1, "highest_NQR_line_MHz": 18.5}, "Sn1": {"Vzz_1e21_V_per_m2": 14.2, "asymmetry": 0.16}, "Sn2": {"Vzz_1e21_V_per_m2": 4.3, "asymmetry": 0.03}, "Sn3": {"Vzz_1e21_V_per_m2": -16.6, "asymmetry": 0.29}}}, "structure": {"cell": {"a": 4.748, "b": 14.157, "c": 6.456}, "sites": [["Sc", "4i", 0, 0.1625, 0], ["Pd", "4k", 0, 0, 0.2396], ["Pd", "8n", 0, 0.3273, 0.2322], ["Sn", "2b", 0.5, 0, 0], ["Sn", "2c", 0.5, 0, 0.5], ["Sn", "4j", 0, 0.1682, 0.5]], "relaxed_in": "r²SCAN", "starting_structure": "a calculated one from the Alexandria database"}, "ground_state": {"method": "r²SCAN", "program": "our DFT code", "energy_above_hull_meV_per_atom": 124, "magnetic_order": "none"}, "notes_on_the_results": {"notes": ["The gradient at Pd1 and Pd2 is what is left of large parts that cancel. In our repeats of gradients over 0.3 × 10²¹ V/m² that passed our other checks, our DFT code's and VASP's sizes differed by over a quarter at 3 of 36 sites of Pd and 12 of 55 of Pt.", "At Pd1, Pd2, Sn1, Sn2 and Sn3, a coarser mesh of k-points may change the gradient by up to a quarter, or by 0.04 × 10²¹ V/m² where it is small.", "Where the asymmetry is near 1, Vzz's sign and axis say little."]}, "run_times": {"this_property": ["Our DFT code, r²SCAN single point with electric field gradients, 2 runs (12 atoms): 7 s (432 k-points) and 21 s (900 k-points) on 16 vCPUs."]}}